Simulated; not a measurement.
{"formula": "SrPdPtSn2", "space_group": "P4/nmm", "property": "Mössbauer parameters", "of": {"nucleus": "119Sn"}, "method": {"name": "r²SCAN", "program": "dft", "known_error": "In our tests its isomer shifts missed 27 measured ones by 0.12 mm/s on average, and its splittings were typically a quarter off, and too large for tin(II)."}, "notes": ["The parameters are for atoms at rest. Velocities are for the γ ray of 23.87 keV. The splitting has the sign of eQVzz, for the excited level's tabulated quadrupole moment Q of −132 mb (Stone, IAEA, INDC(NDS)-0833, 2021). A site's number counts its element's sites in the structure's order.", "The isomer shift is against CaSnO₃ or SnO₂, from the density at the nucleus by a straight line that is fitted to the measured shifts of 27 sites. How well it ranks similar crystals hasn't been tested.", "Spin–orbit coupling is left out, which can move the gradients at and beside Pt and Sn. In our tests it moved some heavy elements' by next to nothing, and Bi's in Bi₂Se₃ by over half."], "values": {"sites": {"Sn1": {"isomer_shift_mm_per_s": 1.87, "quadrupole_splitting_mm_per_s": 1.16, "Vzz_1e21_V_per_m2": -14.0, "asymmetry": 0, "Vzz_axis": "along c"}, "Sn2": {"isomer_shift_mm_per_s": 1.73, "quadrupole_splitting_mm_per_s": 0.16, "Vzz_1e21_V_per_m2": -1.98, "asymmetry": 0, "Vzz_axis": "along c (towards a neighbouring Pd)"}}, "mean_isomer_shift_mm_per_s": 1.8}, "structure": {"origin_choice": 2, "cell": {"a": 4.628, "c": 10.855}, "sites": [["Sr", "2c", 0.25, 0.25, 0.2429], ["Pd", "2c", 0.25, 0.25, 0.6313], ["Pt", "2a", 0.75, 0.25, 0], ["Sn", "2b", 0.75, 0.25, 0.5], ["Sn", "2c", 0.25, 0.25, 0.8766]], "relaxed_in": "r²SCAN", "starting_structure": "a calculated one from the Open Quantum Materials Database"}, "ground_state": {"method": "r²SCAN", "program": "dft", "energy_above_hull_meV_per_atom": 34, "magnetic_order": "none"}, "notes_on_the_results": {"notes": ["By Löwdin's projections, Sn1's valence shell holds 1.37 s and 2.73 p electrons, of which the p orbital along the axis of Vzz holds 1.06 electrons, and the two across it 0.83 each on average; Sn2's valence shell holds 1.37 s and 2.79 p electrons, of which the p orbital along the axis of Vzz holds 0.92 electrons, and the two across it 0.93 each on average. These counts move charge from anions to cations, so they compare only between sites with like neighbours, and to about 0.03 electron. In our tests such counts followed large changes of a gradient, but not always those of about 10%. In a few test crystals an s electron was worth about +3.6 mm/s of shift, and a p electron −0.4."]}, "run_times": {"this_property": ["r²SCAN single point with electric field gradients (10 atoms, 1,620 k-points): 16 s on 16 vCPUs (AMD EPYC).", "r²SCAN single point with electric field gradients (10 atoms, 784 k-points): 33 s on 4 vCPUs (AMD EPYC).", "r²SCAN single point (10 atoms, 384 k-points): 29 s on 4 vCPUs (AMD EPYC).", "Together these used 8.4 vCPU-minutes."]}}